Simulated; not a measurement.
{"formula": "MgZrPdCu", "space_group": "F-43m", "property": "Bader charges", "method": {"name": "r²SCAN, with Bader's analysis of the density", "program": "our DFT code", "known_error": "In our tests on over 100 crystals, our DFT code's and VASP's mean charges of an element differed by 0.01 e in the median, and by about 0.3 e at most, in perchlorates, where our DFT code's match a calculation with all the electrons."}, "notes": ["A Bader charge is not an oxidation state: in a salt it's usually smaller, and in an alloy it also counts how the atoms share the space.", "Our own script averages the atoms' charges, and gives any maximum of the density on a bond between two like atoms of a non-metal or metalloid to those atoms.", "Electrons between the atoms, as in an electride, count as an atom's unless the density has a maximum there."], "structure": {"cell": {"a": 6.448}, "sites": [["Mg", "4a", 0, 0, 0], ["Zr", "4b", 0.5, 0.5, 0.5], ["Pd", "4c", 0.25, 0.25, 0.25], ["Cu", "4d", 0.75, 0.75, 0.75]], "relaxed_in": "r²SCAN", "starting_structure": "a calculated one from the Alexandria database"}, "values": {"mean_charges_e": {"Mg": 1.56, "Zr": 1.53, "Pd": -1.92, "Cu": -1.18}, "mean_basin_volumes_Å3": {"Mg": 5.7, "Zr": 14.7, "Pd": 26.3, "Cu": 20.4}}, "ground_state": {"method": "r²SCAN", "program": "our DFT code", "energy_above_hull_meV_per_atom": 23, "magnetic_order": "none"}, "run_times": {"this_property": ["Our DFT code, r²SCAN single point with Bader charges (4 atoms, 15×15×15 k-mesh): 22 s on 4 vCPUs (Intel Xeon)."]}}